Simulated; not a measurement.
{"material": "Ge/Al₀.₆₈₇₅Ga₀.₃₁₂₅As on Ge(110)", "family": "junctions between semiconductors of different families", "design": {"substrate": "Ge", "face": "110", "first": "Ge", "second": "Al0.6875Ga0.3125As"}, "junction": "Ge/Al₀.₆₈₇₅Ga₀.₃₁₂₅As on Ge(110)", "substrate": "Ge", "face": "110", "method": "VASP. Each layer is strained to the substrate's lattice and relaxed in r²SCAN+rVV10. Its band edges are HSE06's, plus the shift that spin–orbit coupling gives the valence edge in r²SCAN. A superlattice of the two, relaxed in r²SCAN, lines them up. An alloy's conduction edge is the centre of its lowest unfolded valley. Its valence edge comes from the centre of its cell's three top levels, split again by the standard three-band formula, with its parents' calculated splitting under this strain and the cell's own strength of spin–orbit coupling.", "check_against_measurements": {"summary": "Against 14 measured junctions between families, the barrier for holes missed by 0.38 eV on average and by up to 0.75. Ten have germanium or its tin alloy as one side, six of them from one laboratory, and all ten steps came out too large in size. Only two join a III–V to a II–VI, and both came out about 0.2 eV too small. The other two, with silicon and copper chloride, came out 0.6 eV too small, and silicon-rich layers were left out of these rules after that was seen. Ten were measured on (001), where the offset depends on the interface's make-up, and all were calculated on (110). Barriers for electrons missed by 0.34 on average, their changes were no better than predicting none, and the gaps weren't scored.", "properties": {"barrier for holes": {"bar": "missed, with values 0.38 eV off on average against a bar of 0.34, though its error in a change is 0.17 where predicting no change has 0.49", "least_change_taken_as_resolved": "0.65 eV"}}, "failed": {"barrier for electrons": "an error in a change of 0.34 eV, against a bar of 0.17 and 0.33 for predicting no change"}}, "limits": "The atoms are at rest and the interfaces abrupt. Each layer is taken as coherent and uniform, whether or not it could be grown so. This method's gaps are mostly too small, by up to about 0.3 eV in cubic III–V compounds, 0.5 in cubic II–VI ones and 0.9 in ZnO, so it can close a narrow gap that is really open. Real interfaces between families mix and dope each other, which is left out. Against the centre of the top levels in cells of 256 atoms, in r²SCAN without spin–orbit coupling, an alloy's valence edge was mostly within 0.04 eV, but up to 0.12 too low in alloys of very unlike anions, whose highest, partly localised level lay up to 0.18 above it. The small cell also mixes the valleys, so the conduction edge can lie 0.3 eV above the cell's lowest level, and is then uncertain by about 0.1.", "definition": "A barrier is the step in energy that a carrier meets in passing from the first layer into the second, as the mean of the superlattice's two interfaces. For electrons it is the second layer's conduction edge less the first's, and for holes the first layer's valence edge less the second's.", "barriers_eV": {"HSE06": {"electrons": 0.189, "holes": 1.044}, "HSE06 with spin–orbit coupling": {"electrons": 0.189, "holes": 1.043}}, "alignment_as_calculated": "of type I, with both carriers in the first layer, though its smaller barrier is near enough to zero for the method's error to change the type", "first_layer": {"material": "Ge", "cell": "four atoms", "unstrained_a_by_Vegards_law_A": 5.65, "mean_strain_in_plane_percent": 0.0, "strain_along_growth_axis_percent": -0.0, "mean_tensile_stress_in_plane_GPa": -0.1, "mean_bond_lengths_A": {"Ge–Ge": 2.447}, "band_gap_eV": {"HSE06": 0.812, "HSE06 with spin–orbit coupling": 0.716}, "HSE06_valleys_above_conduction_edge_eV": {"L": [-0.0, -0.0, 0.0, 0.0], "Γ": [0.09], "Δ": [0.24, 0.24, 0.24], "X": [0.44, 0.44, 0.44]}, "r2SCAN_splitting_of_top_two_valence_bands_eV": 0.0, "structure_before_relaxing": {"cell_A": [[3.995, 0.0, 0.0], [0.0, 5.65, 0.0], [0.0, 0.0, 3.995]], "symbols": ["Ge", "Ge", "Ge", "Ge"], "positions_A": [[0.0, 0.0, 0.999], [0.0, 1.412, 2.996], [1.998, 2.825, 2.996], [1.998, 4.238, 0.999]]}, "structure_after_relaxing": {"cell_A": [[3.995, 0.0, 0.0], [0.0, 5.65, 0.0], [0.0, 0.0, 3.995]], "symbols": ["Ge", "Ge", "Ge", "Ge"], "positions_A": [[0.0, 0.0, 0.999], [0.0, 1.412, 2.996], [1.998, 2.825, 2.996], [1.998, 4.238, 0.999]]}}, "second_layer": {"material": "Al0.6875Ga0.3125As", "cell": "one special quasirandom structure of 32 atoms", "unstrained_a_by_Vegards_law_A": 5.661, "mean_strain_in_plane_percent": -0.19, "strain_along_growth_axis_percent": 0.14, "mean_tensile_stress_in_plane_GPa": -0.4, "mean_bond_lengths_A": {"Al–As": 2.449, "Ga–As": 2.45}, "band_gap_eV": {"HSE06": 2.045, "HSE06 with spin–orbit coupling": 1.948}, "HSE06_valleys_above_conduction_edge_eV": {"X": [0.01, 0.01, 0.0], "Δ": [0.11, 0.11, 0.09], "Γ": [0.34], "L": [0.45, 0.45, 0.44, 0.42]}, "splitting_of_top_two_valence_bands_from_its_parents_under_this_strain_eV": 0.016, "small_cells_own_highest_level_above_the_valence_edge_eV": -0.001, "structure_before_relaxing": {"cell_A": [[7.99, 0.0, 0.0], [0.0, 11.3, 0.0], [0.0, 0.0, 8.015]], "symbols": ["Al", "As", "Al", "As", "Ga", "As", "Al", "As", "Al", "As", "Al", "As", "Al", "As", "Ga", "As", "Al", "As", "Al", "As", "Al", "As", "Al", "As", "Al", "As", "Ga", "As", "Ga", "As", "Ga", "As"], "positions_A": [[0.0, 0.0, 1.002], [0.0, 1.412, 3.006], [1.998, 2.825, 3.006], [1.998, 4.238, 1.002], [0.0, 0.0, 5.01], [0.0, 1.412, 7.013], [1.998, 2.825, 7.013], [1.998, 4.238, 5.01], [0.0, 5.65, 1.002], [0.0, 7.062, 3.006], [1.998, 8.475, 3.006], [1.998, 9.888, 1.002], [0.0, 5.65, 5.01], [0.0, 7.062, 7.013], [1.998, 8.475, 7.013], [1.998, 9.888, 5.01], [3.995, 0.0, 1.002], [3.995, 1.412, 3.006], [5.993, 2.825, 3.006], [5.993, 4.238, 1.002], [3.995, 0.0, 5.01], [3.995, 1.412, 7.013], [5.993, 2.825, 7.013], [5.993, 4.238, 5.01], [3.995, 5.65, 1.002], [3.995, 7.062, 3.006], [5.993, 8.475, 3.006], [5.993, 9.888, 1.002], [3.995, 5.65, 5.01], [3.995, 7.062, 7.013], [5.993, 8.475, 7.013], [5.993, 9.888, 5.01]]}, "structure_after_relaxing": {"cell_A": [[7.99, 0.0, 0.0], [0.0, 11.3, 0.0], [0.0, 0.0, 8.017]], "symbols": ["Al", "As", "Al", "As", "Ga", "As", "Al", "As", "Al", "As", "Al", "As", "Al", "As", "Ga", "As", "Al", "As", "Al", "As", "Al", "As", "Al", "As", "Al", "As", "Ga", "As", "Ga", "As", "Ga", "As"], "positions_A": [[0.001, -0.004, 1.0], [0.0, 1.411, 3.005], [1.999, 2.826, 3.008], [1.996, 4.237, 1.002], [-0.0, -0.004, 5.013], [-0.001, 1.413, 7.016], [1.999, 2.827, 7.014], [1.995, 4.238, 5.011], [-0.002, 5.654, 1.003], [0.002, 7.06, 3.006], [1.995, 8.477, 3.007], [1.999, 9.885, 1.003], [-0.002, 5.657, 5.009], [0.0, 7.059, 7.015], [1.996, 8.478, 7.012], [2.0, 9.887, 5.008], [3.995, -0.002, 1.0], [3.995, 1.409, 3.006], [5.991, 2.826, 3.008], [5.995, 4.235, 1.001], [3.994, 0.004, 5.013], [3.996, 1.411, 7.016], [5.991, 2.826, 7.013], [5.995, 4.236, 5.011], [3.997, 5.649, 1.004], [3.993, 7.063, 3.005], [5.994, 8.475, 3.008], [5.992, 9.887, 1.002], [3.997, 5.656, 5.011], [3.996, 7.061, 7.017], [5.995, 8.476, 7.013], [5.989, 9.888, 5.011]]}}, "superlattice_before_relaxing": {"cell_A": [[7.99, 0.0, 0.0], [0.0, 11.3, 0.0], [0.0, 0.0, 32.015]], "symbols": ["Ge", "Ge", "Ge", "Ge", "Ge", "Ge", "Ge", "Ge", "Ge", "Ge", "Ge", "Ge", "Ge", "Ge", "Ge", "Ge", "Ge", "Ge", "Ge", "Ge", "Ge", "Ge", "Ge", "Ge", "Ge", "Ge", "Ge", "Ge", "Ge", "Ge", "Ge", "Ge", "Ge", "Ge", "Ge", "Ge", "Ge", "Ge", "Ge", "Ge", "Ge", "Ge", "Ge", "Ge", "Ge", "Ge", "Ge", "Ge", "Ge", "Ge", "Ge", "Ge", "Ge", "Ge", "Ge", "Ge", "Ge", "Ge", "Ge", "Ge", "Ge", "Ge", "Ge", "Ge", "Al", "As", "Al", "As", "Ga", "As", "Al", "As", "Al", "As", "Al", "As", "Al", "As", "Ga", "As", "Al", "As", "Al", "As", "Al", "As", "Al", "As", "Al", "As", "Ga", "As", "Ga", "As", "Ga", "As", "Al", "As", "Al", "As", "Ga", "As", "Al", "As", "Al", "As", "Al", "As", "Al", "As", "Ga", "As", "Al", "As", "Al", "As", "Al", "As", "Al", "As", "Al", "As", "Ga", "As", "Ga", "As", "Ga", "As"], "positions_A": [[7.99, 0.0, 0.999], [7.99, 1.412, 2.996], [1.998, 2.825, 2.996], [1.998, 4.238, 0.999], [7.99, 0.0, 4.994], [7.99, 1.412, 6.992], [1.998, 2.825, 6.992], [1.998, 4.238, 4.994], [7.99, 0.0, 8.989], [7.99, 1.412, 10.987], [1.998, 2.825, 10.987], [1.998, 4.238, 8.989], [7.99, 0.0, 12.984], [7.99, 1.412, 14.982], [1.998, 2.825, 14.982], [1.998, 4.238, 12.984], [7.99, 5.65, 0.999], [7.99, 7.062, 2.996], [1.998, 8.475, 2.996], [1.998, 9.888, 0.999], [7.99, 5.65, 4.994], [7.99, 7.062, 6.992], [1.998, 8.475, 6.992], [1.998, 9.888, 4.994], [7.99, 5.65, 8.989], [7.99, 7.062, 10.987], [1.998, 8.475, 10.987], [1.998, 9.888, 8.989], [7.99, 5.65, 12.984], [7.99, 7.062, 14.982], [1.998, 8.475, 14.982], [1.998, 9.888, 12.984], [3.995, 0.0, 0.999], [3.995, 1.412, 2.996], [5.993, 2.825, 2.996], [5.993, 4.238, 0.999], [3.995, 0.0, 4.994], [3.995, 1.412, 6.992], [5.993, 2.825, 6.992], [5.993, 4.238, 4.994], [3.995, 0.0, 8.989], [3.995, 1.412, 10.987], [5.993, 2.825, 10.987], [5.993, 4.238, 8.989], [3.995, 0.0, 12.984], [3.995, 1.412, 14.982], [5.993, 2.825, 14.982], [5.993, 4.238, 12.984], [3.995, 5.65, 0.999], [3.995, 7.062, 2.996], [5.993, 8.475, 2.996], [5.993, 9.888, 0.999], [3.995, 5.65, 4.994], [3.995, 7.062, 6.992], [5.993, 8.475, 6.992], [5.993, 9.888, 4.994], [3.995, 5.65, 8.989], [3.995, 7.062, 10.987], [5.993, 8.475, 10.987], [5.993, 9.888, 8.989], [3.995, 5.65, 12.984], [3.995, 7.062, 14.982], [5.993, 8.475, 14.982], [5.993, 9.888, 12.984], [0.001, 11.296, 16.981], [0.0, 1.411, 18.986], [1.999, 2.826, 18.989], [1.996, 4.237, 16.983], [7.99, 11.296, 20.993], [7.99, 1.413, 22.997], [1.999, 2.827, 22.994], [1.995, 4.238, 20.991], [7.989, 5.654, 16.984], [0.002, 7.06, 18.987], [1.995, 8.477, 18.988], [1.999, 9.885, 16.984], [7.989, 5.657, 20.99], [0.0, 7.059, 22.996], [1.996, 8.478, 22.992], [2.0, 9.887, 20.989], [3.995, 11.298, 16.981], [3.995, 1.409, 18.986], [5.991, 2.826, 18.989], [5.995, 4.235, 16.982], [3.994, 0.004, 20.994], [3.996, 1.411, 22.997], [5.991, 2.826, 22.994], [5.995, 4.236, 20.992], [3.997, 5.649, 16.984], [3.993, 7.063, 18.986], [5.994, 8.475, 18.989], [5.992, 9.887, 16.982], [3.997, 5.656, 20.991], [3.996, 7.061, 22.997], [5.995, 8.476, 22.993], [5.989, 9.888, 20.991], [0.001, 11.296, 24.998], [0.0, 1.411, 27.003], [1.999, 2.826, 27.006], [1.996, 4.237, 25.0], [7.99, 11.296, 29.01], [7.99, 1.413, 31.014], [1.999, 2.827, 31.011], [1.995, 4.238, 29.008], [7.989, 5.654, 25.001], [0.002, 7.06, 27.004], [1.995, 8.477, 27.005], [1.999, 9.885, 25.001], [7.989, 5.657, 29.007], [0.0, 7.059, 31.013], [1.996, 8.478, 31.01], [2.0, 9.887, 29.006], [3.995, 11.298, 24.998], [3.995, 1.409, 27.003], [5.991, 2.826, 27.006], [5.995, 4.235, 24.999], [3.994, 0.004, 29.011], [3.996, 1.411, 31.014], [5.991, 2.826, 31.011], [5.995, 4.236, 29.009], [3.997, 5.649, 25.002], [3.993, 7.063, 27.003], [5.994, 8.475, 27.006], [5.992, 9.887, 24.999], [3.997, 5.656, 29.008], [3.996, 7.061, 31.014], [5.995, 8.476, 31.01], [5.989, 9.888, 29.008]]}, "superlattice_after_relaxing": {"cell_A": [[7.99, 0.0, 0.0], [0.0, 11.3, 0.0], [0.0, 0.0, 32.015]], "symbols": ["Ge", "Ge", "Ge", "Ge", "Ge", "Ge", "Ge", "Ge", "Ge", "Ge", "Ge", "Ge", "Ge", "Ge", "Ge", "Ge", "Ge", "Ge", "Ge", "Ge", "Ge", "Ge", "Ge", "Ge", "Ge", "Ge", "Ge", "Ge", "Ge", "Ge", "Ge", "Ge", "Ge", "Ge", "Ge", "Ge", "Ge", "Ge", "Ge", "Ge", "Ge", "Ge", "Ge", "Ge", "Ge", "Ge", "Ge", "Ge", "Ge", "Ge", "Ge", "Ge", "Ge", "Ge", "Ge", "Ge", "Ge", "Ge", "Ge", "Ge", "Ge", "Ge", "Ge", "Ge", "Al", "As", "Al", "As", "Ga", "As", "Al", "As", "Al", "As", "Al", "As", "Al", "As", "Ga", "As", "Al", "As", "Al", "As", "Al", "As", "Al", "As", "Al", "As", "Ga", "As", "Ga", "As", "Ga", "As", "Al", "As", "Al", "As", "Ga", "As", "Al", "As", "Al", "As", "Al", "As", "Al", "As", "Ga", "As", "Al", "As", "Al", "As", "Al", "As", "Al", "As", "Al", "As", "Ga", "As", "Ga", "As", "Ga", "As"], "positions_A": [[7.991, 0.024, 1.029], [7.99, 1.51, 2.984], [1.998, 2.925, 2.995], [1.997, 4.264, 0.953], [7.99, 0.085, 4.981], [7.99, 1.495, 6.984], [1.998, 2.909, 6.999], [1.998, 4.319, 5.001], [7.99, 0.083, 8.983], [7.991, 1.496, 10.979], [1.998, 2.91, 10.999], [1.998, 4.32, 8.998], [7.991, 0.099, 12.981], [7.99, 1.436, 15.023], [1.998, 2.844, 14.938], [1.998, 4.336, 12.994], [7.991, 5.675, 1.037], [7.991, 7.156, 2.986], [1.998, 8.568, 3.002], [1.998, 9.914, 0.966], [7.991, 5.733, 4.983], [7.991, 7.144, 6.983], [1.998, 8.558, 6.998], [1.998, 9.972, 5.001], [7.991, 5.734, 8.983], [7.991, 7.146, 10.979], [1.998, 8.56, 10.999], [1.998, 9.97, 8.997], [7.991, 5.749, 12.98], [7.99, 7.086, 15.021], [1.998, 8.494, 14.937], [1.998, 9.986, 12.993], [3.995, 0.024, 1.035], [3.995, 1.51, 2.987], [5.993, 2.925, 2.995], [5.994, 4.265, 0.954], [3.995, 0.085, 4.982], [3.995, 1.495, 6.984], [5.993, 2.909, 6.999], [5.993, 4.319, 5.001], [3.995, 0.083, 8.983], [3.995, 1.497, 10.978], [5.993, 2.91, 10.999], [5.993, 4.32, 8.998], [3.995, 0.099, 12.98], [3.996, 1.435, 15.021], [5.993, 2.845, 14.936], [5.993, 4.336, 12.993], [3.995, 5.674, 1.031], [3.995, 7.156, 2.983], [5.993, 8.568, 3.001], [5.993, 9.915, 0.965], [3.995, 5.733, 4.981], [3.995, 7.144, 6.983], [5.993, 8.558, 6.998], [5.993, 9.971, 5.001], [3.995, 5.734, 8.983], [3.995, 7.146, 10.98], [5.993, 8.56, 10.999], [5.993, 9.97, 8.998], [3.995, 5.749, 12.982], [3.996, 7.087, 15.024], [5.993, 8.495, 14.94], [5.993, 9.986, 12.994], [0.002, 11.256, 16.991], [0.0, 1.329, 19.016], [1.999, 2.736, 18.997], [1.997, 4.181, 17.009], [7.99, 11.218, 21.012], [7.99, 1.337, 23.007], [1.999, 2.749, 22.99], [1.995, 4.16, 20.989], [7.989, 5.608, 16.986], [0.002, 6.976, 19.015], [1.995, 8.387, 18.997], [1.999, 9.83, 17.009], [7.989, 5.576, 21.01], [-0.0, 6.983, 23.007], [1.996, 8.401, 22.989], [2.0, 9.81, 20.988], [3.994, 11.257, 16.988], [3.995, 1.327, 19.016], [5.991, 2.735, 18.997], [5.994, 4.179, 17.008], [3.993, -0.075, 21.013], [3.996, 1.336, 23.007], [5.992, 2.749, 22.99], [5.995, 4.159, 20.99], [3.997, 5.605, 16.988], [3.992, 6.977, 19.014], [5.993, 8.385, 18.995], [5.992, 9.834, 17.008], [3.996, 5.576, 21.011], [3.995, 6.985, 23.01], [5.994, 8.399, 22.99], [5.989, 9.81, 20.99], [0.001, 11.218, 25.0], [-0.0, 1.334, 27.0], [1.998, 2.746, 26.985], [1.996, 4.161, 24.988], [7.99, 11.201, 28.996], [7.99, 1.361, 30.977], [2.0, 2.785, 31.002], [1.994, 4.157, 28.976], [7.989, 5.576, 25.006], [0.002, 6.983, 27.007], [1.994, 8.396, 26.989], [1.999, 9.81, 24.993], [7.988, 5.569, 29.004], [0.0, 7.015, 30.99], [1.995, 8.452, 31.036], [2.001, 9.798, 28.983], [3.994, 11.221, 25.001], [3.995, 1.332, 27.003], [5.991, 2.745, 26.985], [5.995, 4.16, 24.987], [3.993, -0.092, 28.997], [3.996, 1.358, 30.981], [5.991, 2.786, 31.004], [5.995, 4.154, 28.977], [3.997, 5.57, 25.005], [3.992, 6.985, 27.002], [5.993, 8.396, 26.988], [5.992, 9.812, 24.989], [3.997, 5.569, 29.004], [3.995, 7.02, 30.988], [5.995, 8.45, 31.035], [5.989, 9.798, 28.986]]}, "run_times": ["r²SCAN+rVV10 relaxation of a strained layer in VASP, 2 runs (4 to 32 atoms): 65 to 975 s each on 16 vCPUs (Intel Xeon).", "r²SCAN and HSE06 levels of a strained layer in VASP, 2 runs (4 to 32 atoms): 246 to 1,057 s each on 16 vCPUs (Intel Xeon).", "r²SCAN levels of a strained layer, without and with spin–orbit coupling, in VASP, 2 runs (4 to 32 atoms): 62 to 653 s each on 16 vCPUs (AMD EPYC, Intel Xeon).", "r²SCAN relaxation of the superlattice in VASP (128 atoms): 3,763 s on 60 vCPUs (Intel Xeon)."]}